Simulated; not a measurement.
{"formula": "SrRuO3", "space_group": "Pnma", "property": "magnetic moments under pressure", "method": {"name": "r²SCAN, from cells of slightly less and more volume with the shape and atoms relaxed, at 0 K", "program": "dft", "known_error": "In our tests of r²SCAN on three strongly magnetic metals, the net moment's fall with pressure was within 12% of the measured one in two of them, but three times too small in YFe₂, and in 29 crystals whose d ln m/d ln V was 1 or more, another meta-GGA found no magnetic order in half, and typically differed by a factor of two in the rest."}, "notes": ["The remaining notes are on the crystal's structure and ground state.", "Without a U, r²SCAN can turn an insulating oxide or halide with moments into a metal.", "r²SCAN can give a metal moments that are too large, or that the real one lacks, and can choose the wrong order."], "caution": "The crystal's structure or ground state is in some doubt; see the notes after the results.", "values": {"log_moment_slope_with_log_volume": 0.06, "hydrostatic_bulk_modulus_GPa": 190}, "measured": ["Measured: bulk modulus 192 GPa (orthorhombic perovskite, powder, 300 K, high-pressure XRD equation of state).", "Measured: bulk modulus 171.7 GPa (polycrystal, 97% dense, ultrasonic pulse-echo)."], "structure": {"cell": {"a": 5.543, "b": 7.848, "c": 5.579}, "sites": [["Sr", "4c", 0.0227, 0.25, 0.4968], ["Ru", "4a", 0, 0, 0], ["O", "4c", 0.4957, 0.25, 0.556], ["O", "8d", 0.2206, 0.5291, 0.7208]], "relaxed_in": "r²SCAN", "starting_structure": "a calculated one from the Materials Project"}, "ground_state": {"method": "r²SCAN", "program": "dft", "energy_above_hull_meV_per_atom": 0, "magnetic_order": "ferromagnetic"}, "notes_on_the_results": {"notes": ["With 2% less and more volume (steps of 0.02 in ln V), and the shape and atoms relaxed, in the same magnetic order, the pressure changes by +3.97 and −3.62 GPa, which is a bulk modulus of 190 GPa. Each 1% of volume changes a by 0.38%, b by 0.32% and c by 0.30%.", "The integral of the spin density's size, which is 0.41 μB per atom, changes by −0.11% when squeezed and by +0.11% when stretched, so d ln m/d ln V is 0.06. The net moment doesn't change.", "The remaining notes are on the crystal's structure and ground state.", "The ground state leaves out spin–orbit coupling, which is strong on Ru, and can change or remove the moments, and with them the order and any gap."]}, "run_times": {"this_property": ["r²SCAN relaxation in a fixed cell, 8 runs (20 atoms, 392 k-points, spin-polarised): from 67 s (2 steps) to 4.9 min (6 steps) on 16 vCPUs, summing to 25 min."]}}